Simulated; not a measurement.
{"series": "Guests making the same hops into vacancies of amorphous Ta₅₀Si₂₀N₃₀, in which only the guest changes", "guest": "Nb", "host": "amorphous Ta₅₀Si₂₀N₃₀", "what": "One Nb atom on a site of Ta, hopping into a vacancy of that site's element beside it. A real glass needn't diffuse by vacancies, which can close up, above all when it's warm.", "method": "Plane-wave PAW DFT in our DFT code, in neutral cells at the host's own lattice, with a Gaussian smearing of 0.1 eV and no vibrational terms. r²SCAN relaxed the atoms to about 0.025 eV/Å, and ran climbing-image elastic bands to 0.06, at the one k-point (¼, ¼, ¼) and without the program's default test that a top has only one unstable direction. Its energies are single points with a search for lower electronic states, on a shifted 2×2×2 mesh, with a smooth cutoff centred on 510 eV, and are extrapolated to no smearing. PBEsol and RPBE have the same structures, scaled to the host's volume in that functional, with no relaxation or search of their own, so a very low barrier can come out negative. They start from r²SCAN's state, or for a foreign guest from V to Ni afresh, with a moment on it.", "search": "The learned potential PET-MAD-S 1.6 tried 24 random vacancies, each with up to three of its nearest like atoms. 23 stayed open at both ends of a hop with a barrier, and each took its easiest such hop. r²SCAN ran 12 of them for the host's own atom, and these are among those that it confirmed. So they aren't a fair sample of all its sites, and probably favour that atom over a guest. A guest starts from that atom's band. The potential also relaxed three bowed paths for it, and r²SCAN ran the lowest that went another way, if that was about as low. Other neighbours' hops, and the vacancy's way back round the guest, weren't tried.", "definitions": "The substitution energy is that of exchanging a host atom for the guest, with both elements as reservoirs. It and the binding count from any lower state to which the host relaxed once its atom was put back (host_settled_by_eV). A vacancy's formation energy is against its own element too. The binding is positive where the guest makes the vacancy cheaper to form. The barrier is the path's top over its start. The activation over the host's own atom is the guest's barrier, less that atom's on the same hop and less the binding. An element's reference is its crystal, relaxed in each functional: body-centred cubic Nb; body-centred cubic Ta. A rate is (kT/h) exp(−barrier/kT), with that prefactor assumed, for a guest that is already at the start. It ignores the hop back, and so is no rate of diffusion. Neighbours lie within 0.45 Å of the sum of the two covalent radii. Charges and volumes are Bader's, and are null where the program warned of unstable basins at or beside the guest, and for Be, whose charges proved erratic. Moments are Hirshfeld's, and in a host that is otherwise no magnet a small one on the cell alone may be an artefact. atoms_near lists those within 3.6 Å of the guest, by their x, y and z from it in Å. band is at the one k-point, and gives each image's distance of the guest from its start in Å, and its energy in eV. Of the other bands, an unfinished one was usually stopped as too high, so its top is no saddle, and one to no well ends under 0.05 eV below its top. band's_warnings are the program's own codes. estimated_change_at_a_relaxed_volume_eV comes from the pressures and the bulk modulus, and isn't included in any value.", "lab_check": "This sort of host hasn't been checked. In metallic glasses, changes between guests in the main method's mean activation over the host's own atom missed those in measured activation energies of diffusion by 105% of their size.", "known_errors": "Sites differ, and one guest's barriers in one host scatter by a median 60% of their mean. A missed path leaves a barrier too high. Twice as many bowed paths from another seed moved 48 barriers by a mean of 0.000 eV (0.0% of their mean size). Going from the one k-point to the mesh moved 1309 barriers of voids and vacancies by a mean of 0.05 eV (5% of their mean size), and a 3×3×3 mesh then moved 16 voids' barriers by a mean of 0.02 eV (1% of their mean size). VASP's r²SCAN, on the same structures, differed from 23 barriers by a mean of 0.005 eV (0.5% of their mean size). The test of a top's order left 13 voids' barriers unchanged, 12 of them in metallic glasses. Three more, in trial cells of nitrides, gave no comparison, as the repeat found a lower start. No larger cell was tried.", "the_host": {"cells": "3 periodic cells with no surface, chosen from four or five for a low energy and no strong Bragg peak, though so small a cell can be partly ordered or demixed. Learned potentials quenched them from the melt (NEP89, under 1 GPa, at about 9, 30 and 100 K/ps), with springs to keep hot anions from pairing. The learned PET-MAD-S 1.6 annealed each briefly and kept whichever of 750 or more local disturbances, swaps of unlike atoms among them, lowered it, and r²SCAN relaxed it to about zero stress. Such a glass can still settle further, and a deposited film can be more porous, less pure or crystalline.", "atoms_in_a_cell": {"N": 33, "Si": 22, "Ta": 55}, "in_r²SCAN_without_spin": {"density_g_cm3": 12.28, "one_cell's_rough_bulk_modulus_GPa": 220, "states_at_the_Fermi_level_per_eV_and_atom": 0.37, "mean_Bader_charges_e": {"N": -1.72, "Si": -0.85, "Ta": 1.37}}}, "over_the_hops": {"on_Ta_sites": {"substitution_energy_eV": {"count": 4, "mean": {"r²SCAN": -0.17, "PBEsol": -0.15, "RPBE": -0.16}, "r²SCAN's_range": [-0.3, -0.12], "r²SCAN's_standard_error": 0.04, "methods'_agreement_beyond_0.05_eV": {"on_each_member's_sign": {"agree": 4, "disagree": 0}, "on_each_pair's_order": {"agree": 3, "disagree": 0, "too_close_to_tell": 3}}}, "binding_to_the_vacancy_eV": {"count": 4, "mean": {"r²SCAN": 0.01, "PBEsol": -0.01, "RPBE": 0.0}, "r²SCAN's_range": [-0.03, 0.06], "r²SCAN's_standard_error": 0.02, "methods'_agreement_beyond_0.05_eV": {"on_each_member's_sign": {"agree": 0, "disagree": 0, "too_close_to_tell": 4}, "on_each_pair's_order": {"agree": 3, "disagree": 0, "too_close_to_tell": 3}}}, "barrier_eV": {"count": 4, "mean": {"r²SCAN": 1.63, "PBEsol": 1.61, "RPBE": 1.5}, "r²SCAN's_range": [1.24, 2.05], "r²SCAN's_standard_error": 0.17, "methods'_agreement_beyond_0.05_eV": {"on_each_member's_sign": {"agree": 4, "disagree": 0}, "on_each_pair's_order": {"agree": 5, "disagree": 0, "too_close_to_tell": 1}}}, "activation_over_the_host's_own_atom_eV": {"count": 4, "mean": {"r²SCAN": -0.15, "PBEsol": -0.1, "RPBE": -0.11}, "r²SCAN's_range": [-0.21, -0.09], "r²SCAN's_standard_error": 0.03, "methods'_agreement_beyond_0.05_eV": {"on_each_member's_sign": {"agree": 3, "disagree": 0, "too_close_to_tell": 1}, "on_each_pair's_order": {"agree": 3, "disagree": 0, "too_close_to_tell": 3}}}}}, "hops": [{"hop": 1, "cell": 1, "between_sites_of": "Ta", "barrier_eV": {"r²SCAN": 1.64, "PBEsol": 1.51, "RPBE": 1.46}, "end_over_start_eV": {"r²SCAN": 0.13, "PBEsol": 0.02, "RPBE": 0.12}, "substitution_energy_eV": {"r²SCAN": -0.12, "PBEsol": -0.11, "RPBE": -0.12}, "binding_to_the_vacancy_eV": {"r²SCAN": 0.03, "PBEsol": 0.02, "RPBE": 0.02}, "activation_over_the_host's_own_atom_eV": {"r²SCAN": -0.21, "PBEsol": -0.16, "RPBE": -0.17}, "barrier_of_the_host's_own_atom_eV": {"r²SCAN": 1.83, "PBEsol": 1.65, "RPBE": 1.61}, "vacancy's_formation_energy_with_no_guest_eV": {"r²SCAN": 1.97, "PBEsol": 2.22, "RPBE": 1.62}, "log10_of_the_hop's_rate_per_s": {"100 °C": {"r²SCAN": -9.3, "PBEsol": -7.6, "RPBE": -6.8, "spread": 2.5}, "400 °C": {"r²SCAN": 0.8, "PBEsol": 1.8, "RPBE": 2.2, "spread": 1.4}}, "in_r²SCAN": {"with_no_vacancy": {"distance_from_the_site_Å": 0.0, "neighbours": {"N": {"count": 2, "shortest_Å": 2.06, "mean_Å": 2.13}, "Si": {"count": 3, "shortest_Å": 2.59, "mean_Å": 2.69}, "Ta": {"count": 9, "shortest_Å": 2.91, "mean_Å": 3.22}}, "charge_e": 1.14, "volume_Å³": 14.4, "moment_μB": 0.0}, "at_the_start": {"neighbours": {"N": {"count": 2, "shortest_Å": 2.0, "mean_Å": 2.08}, "Si": {"count": 3, "shortest_Å": 2.63, "mean_Å": 2.72}, "Ta": {"count": 8, "shortest_Å": 3.0, "mean_Å": 3.27}}, "charge_e": 1.25, "volume_Å³": 15.4, "moment_μB": 0.0, "atoms_near": "N -1.47 0.74 -1.13; N 1.28 1.57 0.76; Si -0.50 -0.91 2.42; Si -1.74 -1.95 0.50; Si 2.55 -1.27 0.11; Ta 2.62 1.14 -0.91; Ta -0.05 1.73 2.47; Ta -2.33 1.86 0.58; Ta 0.63 -3.11 -0.43; Ta -0.74 2.39 -2.15; Ta -3.24 -0.39 -0.86; N -1.17 3.35 -0.33; Si 1.67 -2.14 2.32"}, "at_the_top": {"neighbours": {"N": {"count": 1, "shortest_Å": 2.07, "mean_Å": 2.07}, "Si": {"count": 2, "shortest_Å": 2.69, "mean_Å": 2.78}, "Ta": {"count": 8, "shortest_Å": 2.82, "mean_Å": 3.27}}, "charge_e": 1.0, "volume_Å³": 17.1, "moment_μB": 0.0}, "moving_most_across_the_top": "the guest", "at_the_end": {"neighbours": {"N": {"count": 2, "shortest_Å": 2.06, "mean_Å": 2.11}, "Si": {"count": 3, "shortest_Å": 2.69, "mean_Å": 2.84}, "Ta": {"count": 8, "shortest_Å": 2.96, "mean_Å": 3.13}}, "charge_e": 1.22, "volume_Å³": 15.3, "moment_μB": 0.0}, "jump_Å": 2.38, "neighbours_left_behind": 7, "other_atoms_that_moved_over_1_Å": [], "band": [[0.0, 0.0], [0.2, 0.16], [0.6, 1.11], [1.2, 1.72], [1.4], [2.1, 0.46], [2.4, 0.08]], "moved_with_spin": false, "rise_in_the_cell's_pressure_from_start_to_top_GPa": 0.05, "estimated_change_at_a_relaxed_volume_eV": {"barrier": 0.0}}}, {"hop": 2, "cell": 1, "between_sites_of": "Ta", "barrier_eV": {"r²SCAN": 2.05, "PBEsol": 2.11, "RPBE": 1.9}, "end_over_start_eV": {"r²SCAN": 0.79, "PBEsol": 0.74, "RPBE": 0.69}, "substitution_energy_eV": {"r²SCAN": -0.3, "PBEsol": -0.27, "RPBE": -0.28}, "binding_to_the_vacancy_eV": {"r²SCAN": -0.03, "PBEsol": -0.04, "RPBE": -0.04}, "activation_over_the_host's_own_atom_eV": {"r²SCAN": -0.09, "PBEsol": -0.02, "RPBE": -0.02}, "barrier_of_the_host's_own_atom_eV": {"r²SCAN": 2.17, "PBEsol": 2.18, "RPBE": 1.96}, "vacancy's_formation_energy_with_no_guest_eV": {"r²SCAN": 1.05, "PBEsol": 1.35, "RPBE": 0.87}, "log10_of_the_hop's_rate_per_s": {"100 °C": {"r²SCAN": -14.9, "PBEsol": -15.6, "RPBE": -12.8, "spread": 2.8}, "400 °C": {"r²SCAN": -2.2, "PBEsol": -2.7, "RPBE": -1.1}}, "in_r²SCAN": {"with_no_vacancy": {"distance_from_the_site_Å": 0.0, "neighbours": {"N": {"count": 2, "shortest_Å": 2.21, "mean_Å": 2.27}, "Si": {"count": 4, "shortest_Å": 2.63, "mean_Å": 2.78}, "Ta": {"count": 10, "shortest_Å": 2.97, "mean_Å": 3.29}}, "charge_e": 1.06, "volume_Å³": 14.9, "moment_μB": 0.0}, "at_the_start": {"neighbours": {"N": {"count": 2, "shortest_Å": 2.23, "mean_Å": 2.24}, "Si": {"count": 4, "shortest_Å": 2.61, "mean_Å": 2.78}, "Ta": {"count": 8, "shortest_Å": 3.04, "mean_Å": 3.28}}, "charge_e": 1.2, "volume_Å³": 15.3, "moment_μB": 0.0, "atoms_near": "N 0.77 -1.43 1.52; N -0.81 1.62 -1.35; Si -0.93 1.30 2.06; Si -2.42 -0.90 0.89; Si 2.73 0.88 0.17; Si -1.48 -2.39 -0.80; Ta 1.64 0.34 2.53; Ta 1.15 2.57 -1.26; N 1.70 -2.37 -1.24; Ta -0.29 0.66 -3.14; Ta 2.71 -1.64 0.62; Ta -1.63 2.91 0.15; Ta -0.75 -1.24 3.07; Ta 2.56 -0.67 -2.21; N 1.84 1.21 -2.71; Ta 0.25 -2.23 -2.72"}, "at_the_top": {"neighbours": {"N": {"count": 1, "shortest_Å": 2.08, "mean_Å": 2.08}, "Si": {"count": 4, "shortest_Å": 2.48, "mean_Å": 2.67}, "Ta": {"count": 5, "shortest_Å": 3.08, "mean_Å": 3.37}}, "charge_e": 1.19, "volume_Å³": 16.8, "moment_μB": 0.8, "cell's_moment_μB": 1.1, "moment's_size_in_each_method_μB": {"r²SCAN": 0.8, "PBEsol": 0.0, "RPBE": 0.5}, "atoms_near": "N 0.91 1.70 -0.76; Si -1.11 -0.77 2.08; Si 0.31 -2.57 -0.19; Si -2.17 1.71 0.26; Si 0.64 1.07 2.53; N 0.35 -1.03 -2.72; Ta 1.53 0.67 -2.59; Ta 0.12 2.99 0.81; Ta -2.22 -2.36 0.24; Si -2.62 -0.93 -1.93; N -0.51 1.57 -3.10"}, "moving_most_across_the_top": "the guest", "at_the_end": {"neighbours": {"N": {"count": 2, "shortest_Å": 2.25, "mean_Å": 2.31}, "Si": {"count": 4, "shortest_Å": 2.58, "mean_Å": 2.64}, "Ta": {"count": 9, "shortest_Å": 2.97, "mean_Å": 3.36}}, "charge_e": 1.25, "volume_Å³": 14.5, "moment_μB": 0.0}, "jump_Å": 2.81, "neighbours_left_behind": 8, "other_atoms_that_moved_over_1_Å": [], "band": [[0.0, 0.0], [0.3, 0.35], [0.8, 0.98], [1.4, 1.86], [1.9, 2.09], [2.3, 1.62], [2.8, 0.8], [2.8, 0.79]], "moved_with_spin": false, "rise_in_the_cell's_pressure_from_start_to_top_GPa": 0.65, "estimated_change_at_a_relaxed_volume_eV": {"barrier": 0.0}}}, {"hop": 3, "cell": 2, "between_sites_of": "Ta", "barrier_eV": {"r²SCAN": 1.24, "PBEsol": 1.33, "RPBE": 1.17}, "end_over_start_eV": {"r²SCAN": 0.43, "PBEsol": 0.4, "RPBE": 0.37}, "substitution_energy_eV": {"r²SCAN": -0.13, "PBEsol": -0.13, "RPBE": -0.13}, "binding_to_the_vacancy_eV": {"r²SCAN": -0.02, "PBEsol": -0.04, "RPBE": -0.03}, "activation_over_the_host's_own_atom_eV": {"r²SCAN": -0.13, "PBEsol": -0.09, "RPBE": -0.09}, "barrier_of_the_host's_own_atom_eV": {"r²SCAN": 1.39, "PBEsol": 1.46, "RPBE": 1.3}, "vacancy's_formation_energy_with_no_guest_eV": {"r²SCAN": 1.2, "PBEsol": 1.54, "RPBE": 0.99}, "log10_of_the_hop's_rate_per_s": {"100 °C": {"r²SCAN": -3.9, "PBEsol": -5.0, "RPBE": -2.9, "spread": 2.1}, "400 °C": {"r²SCAN": 3.8, "PBEsol": 3.2, "RPBE": 4.4, "spread": 1.2}}, "in_r²SCAN": {"with_no_vacancy": {"distance_from_the_site_Å": 0.0, "neighbours": {"N": {"count": 3, "shortest_Å": 2.16, "mean_Å": 2.2}, "Si": {"count": 3, "shortest_Å": 2.51, "mean_Å": 2.64}, "Ta": {"count": 8, "shortest_Å": 2.76, "mean_Å": 3.2}}, "charge_e": 1.32, "volume_Å³": 13.1, "moment_μB": 0.0}, "at_the_start": {"neighbours": {"N": {"count": 3, "shortest_Å": 2.04, "mean_Å": 2.18}, "Si": {"count": 3, "shortest_Å": 2.56, "mean_Å": 2.63}, "Ta": {"count": 7, "shortest_Å": 3.03, "mean_Å": 3.32}}, "charge_e": 1.53, "volume_Å³": 13.9, "moment_μB": 0.0}, "at_the_top": {"neighbours": {"N": {"count": 3, "shortest_Å": 2.01, "mean_Å": 2.46}, "Si": {"count": 3, "shortest_Å": 2.5, "mean_Å": 2.66}, "Ta": {"count": 6, "shortest_Å": 2.9, "mean_Å": 3.35}}, "charge_e": 1.37, "volume_Å³": 15.4, "moment_μB": 0.0}, "moving_most_across_the_top": "the guest", "at_the_end": {"neighbours": {"N": {"count": 3, "shortest_Å": 2.12, "mean_Å": 2.28}, "Si": {"count": 3, "shortest_Å": 2.62, "mean_Å": 2.75}, "Ta": {"count": 9, "shortest_Å": 2.94, "mean_Å": 3.33}}, "charge_e": 1.28, "volume_Å³": 15.0, "moment_μB": 0.0}, "jump_Å": 2.34, "neighbours_left_behind": 8, "other_atoms_that_moved_over_1_Å": [], "band": [[0.0, 0.0], [0.1, 0.21], [0.6, 0.74], [1.1, 0.95], [1.27], [2.1, 0.61], [2.3, 0.37]], "moved_with_spin": false, "rise_in_the_cell's_pressure_from_start_to_top_GPa": -0.04, "estimated_change_at_a_relaxed_volume_eV": {"barrier": 0.0}}}, {"hop": 4, "cell": 3, "between_sites_of": "Ta", "barrier_eV": {"r²SCAN": 1.59, "PBEsol": 1.5, "RPBE": 1.47}, "end_over_start_eV": {"r²SCAN": 0.54, "PBEsol": 0.6, "RPBE": 0.45}, "substitution_energy_eV": {"r²SCAN": -0.14, "PBEsol": -0.09, "RPBE": -0.13}, "binding_to_the_vacancy_eV": {"r²SCAN": 0.06, "PBEsol": 0.04, "RPBE": 0.05}, "activation_over_the_host's_own_atom_eV": {"r²SCAN": -0.15, "PBEsol": -0.15, "RPBE": -0.15}, "barrier_of_the_host's_own_atom_eV": {"r²SCAN": 1.68, "PBEsol": 1.61, "RPBE": 1.57}, "log10_of_the_hop's_rate_per_s": {"100 °C": {"r²SCAN": -8.6, "PBEsol": -7.4, "RPBE": -7.0}, "400 °C": {"r²SCAN": 1.2, "PBEsol": 1.9, "RPBE": 2.1, "spread": 0.9}}, "in_r²SCAN": {"with_no_vacancy": {"distance_from_the_site_Å": 0.1, "neighbours": {"N": {"count": 2, "shortest_Å": 2.1, "mean_Å": 2.26}, "Si": {"count": 4, "shortest_Å": 2.64, "mean_Å": 2.78}, "Ta": {"count": 8, "shortest_Å": 2.69, "mean_Å": 3.2}}, "charge_e": 1.02, "volume_Å³": 14.6, "moment_μB": 0.0}, "at_the_start": {"neighbours": {"N": {"count": 2, "shortest_Å": 2.09, "mean_Å": 2.22}, "Si": {"count": 4, "shortest_Å": 2.64, "mean_Å": 2.78}, "Ta": {"count": 8, "shortest_Å": 2.85, "mean_Å": 3.32}}, "charge_e": 1.12, "volume_Å³": 15.7, "moment_μB": 0.0}, "at_the_top": {"neighbours": {"N": {"count": 3, "shortest_Å": 2.13, "mean_Å": 2.22}, "Si": {"count": 3, "shortest_Å": 2.62, "mean_Å": 2.71}, "Ta": {"count": 7, "shortest_Å": 2.86, "mean_Å": 3.28}}, "charge_e": 1.36, "volume_Å³": 14.6, "moment_μB": 0.0, "atoms_near": "N -0.06 0.97 1.90; N 0.40 2.08 -0.69; N 1.56 -0.62 -1.56; Si -1.17 -2.34 -0.07; Si -0.49 -1.48 -2.20; Si -2.53 1.22 0.02; Ta 0.86 1.00 -2.54; Ta -0.42 -0.84 2.82; Ta -0.58 2.75 1.11; N 2.94 1.05 0.26; Ta 2.03 1.25 2.30; Ta -2.37 0.34 -2.42"}, "moving_most_across_the_top": "the guest", "at_the_end": {"neighbours": {"N": {"count": 2, "shortest_Å": 2.15, "mean_Å": 2.16}, "Si": {"count": 3, "shortest_Å": 2.48, "mean_Å": 2.65}, "Ta": {"count": 8, "shortest_Å": 2.87, "mean_Å": 3.21}}, "charge_e": 1.04, "volume_Å³": 15.7, "moment_μB": 0.0}, "jump_Å": 2.62, "neighbours_left_behind": 9, "other_atoms_that_moved_over_1_Å": [], "band": [[0.0, 0.0], [0.1, 0.11], [0.5, 0.62], [1.0, 0.87], [1.1, 0.94], [1.4, 1.43], [1.8, 1.73], [2.2, 1.55], [2.5, 1.03], [2.6, 0.82]], "moved_with_spin": false, "rise_in_the_cell's_pressure_from_start_to_top_GPa": 0.27, "estimated_change_at_a_relaxed_volume_eV": {"barrier": 0.01}}}], "run_times": ["r²SCAN relaxations and elastic bands in our DFT code, for a hop into a vacancy, 4 runs (109 atoms): 32 to 40 s each on one H200.", "searches for lower electronic states, and single points in r²SCAN, PBEsol and RPBE, in our DFT code, 7 runs (109 to 110 atoms): 40 to 133 s each on one H200.", "a search for paths on the learned potential PET-MAD-S 1.6, 4 runs (109 atoms): 515 to 684 s each on 4 vCPUs (AMD EPYC, Intel Xeon).", "r²SCAN relaxations and elastic bands in our DFT code, for a hop into a vacancy, 4 runs (109 atoms): 25 to 48 s each on one H100.", "searches for lower electronic states, and single points in r²SCAN, PBEsol and RPBE, in our DFT code, 8 runs (109 to 110 atoms): 40 to 147 s each on one H100.", "r²SCAN relaxations in our DFT code, of a guest on the host's site, 4 runs (110 atoms): 193 to 336 s each on 8 vCPUs (AMD EPYC, Intel Xeon).", "r²SCAN relaxation of an element's crystal in our DFT code, 2 runs (1 atoms): 9 to 11 s each on 8 vCPUs (AMD EPYC).", "PBEsol relaxation of an element's crystal in our DFT code, 2 runs (1 atoms): 7 to 8 s each on 8 vCPUs (AMD EPYC).", "RPBE relaxation of an element's crystal in our DFT code, 2 runs (1 atoms): 6 to 9 s each on 8 vCPUs (AMD EPYC)."]}